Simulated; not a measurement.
{"series": "A film of a polar (Pca2₁) fluorite-type crystal (001), 8 cation planes thick, at the polar bulk's lattice, between Ti-ended TiN(111) electrodes, with 1/2 O added and 1/2 H added for each outermost cation at the top face", "what_changes": "the film", "about": "These values are gathered from the members' own records, and the series may have further members that aren't given here. A pair of members is compared in the methods that have both. The methods disagree on it if two put it in opposite orders, each by more than any stated margin, and it's otherwise too close to tell if one is within that margin. Signs are counted likewise. A percentage is null where the mean size is within the margin. Agreement between methods doesn't show that they're right.", "quantities": [{"quantity": "the electron barrier at the top electrode, with the polarisation pointing towards it, with HSE06's band edges, in eV", "methods_and_checks": ["Each is a shorted, periodic stack at 0 K, relaxed in r²SCAN+rVV10 in VASP from one domain, with interfaces that the learned potential PET-MAD proposed. The other methods are single points on that structure. The electrodes are strained onto the film, by amounts and in cells that can differ between members. An alloy is one ordered arrangement. A stack with an electrode of pure Fe, Co or Ni has collinear spin, and any other has no spin, even if it's magnetic. A barrier is the distance from the Fermi level to the film's band edge, extrapolated to its outermost cations along the straight line of the electrostatic potential at its middle's atoms, whose slope is the field. In a polar (001) fluorite that line is fitted with a tail from each face, which falls to 31% a plane, so its field is the one that the middle would have without the faces' distortions. The values with HSE06's edges are r²SCAN+rVV10's, moved by HSE06's shift of the edge in the film's bulk, so for one bulk their changes are r²SCAN+rVV10's own. These ideal interfaces miss our marks against measured ones, which are rough, oxidised and full of defects. Our 52 barriers with HSE06's edges are a mean of 0.6 eV (28%) off, counting three that we couldn't calculate as wholly wrong, and their changes between electrodes 0.47 eV (94%), with 71% of signs right. In GaN the Fermi level always came out too near the valence band, by up to 1.2 eV. In our own tests, HSE06 in the whole stack differed from its edges alone by a mean of 0.15 eV, and by up to 0.7 (25%). An electrode twice as thick moved two stacks' barriers by up to 0.07 eV (3%), and Quantum ESPRESSO matched VASP's PBEsol barriers to a mean of 0.01 eV (under 1%). Faces of nearly the same energy can have very different barriers, and the search can miss a lower one. Between HfO₂, Hf₀.₅Zr₀.₅O₂ and ZrO₂ on one electrode, beyond the usual shift between those films, 30% of the barriers differed by over 0.25 eV (14% of their mean), and the worst by 2.5 eV, which can reverse the change on switching. So such a difference may come from the face that was found, and not from the film or electrode."], "members": [{"member": "HfO₂", "note": "Its cell has 79 Å², with an electrode strained by up to 1%.", "HSE06's edges on r²SCAN+rVV10's line-up": 1.55}, {"member": "Hf₀.₅Zr₀.₅O₂", "note": "Its cell has 79 Å², with an electrode strained by up to 1%. The film is reconstructed at the face that the polarisation points towards, which can move a barrier by several tenths of an eV.", "HSE06's edges on r²SCAN+rVV10's line-up": 1.44}, {"member": "ZrO₂", "note": "Its cell has 80 Å², with an electrode strained by up to 2%. The film is reconstructed at the face that the polarisation points towards, which can move a barrier by several tenths of an eV. It has doubts on carriers that may spill into the film in r²SCAN+rVV10 and a barrier that electrons in the film probably pin.", "HSE06's edges on r²SCAN+rVV10's line-up": 1.09}]}, {"quantity": "the electron barrier at the top electrode, with the polarisation pointing towards it, in eV", "methods_and_checks": ["Each is a shorted, periodic stack at 0 K, relaxed in r²SCAN+rVV10 in VASP from one domain, with interfaces that the learned potential PET-MAD proposed. The other methods are single points on that structure. The electrodes are strained onto the film, by amounts and in cells that can differ between members. An alloy is one ordered arrangement. A stack with an electrode of pure Fe, Co or Ni has collinear spin, and any other has no spin, even if it's magnetic. A barrier is the distance from the Fermi level to the film's band edge, extrapolated to its outermost cations along the straight line of the electrostatic potential at its middle's atoms, whose slope is the field. In a polar (001) fluorite that line is fitted with a tail from each face, which falls to 31% a plane, so its field is the one that the middle would have without the faces' distortions. These ideal interfaces miss our marks against measured ones, which are rough, oxidised and full of defects. Our 52 barriers with HSE06's edges are a mean of 0.6 eV (28%) off, counting three that we couldn't calculate as wholly wrong, and their changes between electrodes 0.47 eV (94%), with 71% of signs right. In GaN the Fermi level always came out too near the valence band, by up to 1.2 eV. In our own tests, HSE06 in the whole stack differed from its edges alone by a mean of 0.15 eV, and by up to 0.7 (25%). An electrode twice as thick moved two stacks' barriers by up to 0.07 eV (3%), and Quantum ESPRESSO matched VASP's PBEsol barriers to a mean of 0.01 eV (under 1%). Faces of nearly the same energy can have very different barriers, and the search can miss a lower one. Between HfO₂, Hf₀.₅Zr₀.₅O₂ and ZrO₂ on one electrode, beyond the usual shift between those films, 30% of the barriers differed by over 0.25 eV (14% of their mean), and the worst by 2.5 eV, which can reverse the change on switching. So such a difference may come from the face that was found, and not from the film or electrode."], "members": [{"member": "HfO₂", "note": "Its cell has 79 Å², with an electrode strained by up to 1%.", "r²SCAN+rVV10": 1.13, "PBEsol": 1.02, "LDA": 0.98, "RPBE": 1.09, "TASK": 1.46}, {"member": "Hf₀.₅Zr₀.₅O₂", "note": "Its cell has 79 Å², with an electrode strained by up to 1%. The film is reconstructed at the face that the polarisation points towards, which can move a barrier by several tenths of an eV.", "r²SCAN+rVV10": 1.01, "PBEsol": 0.92, "LDA": 0.9, "RPBE": 0.93, "TASK": 1.17}, {"member": "ZrO₂", "note": "Its cell has 80 Å², with an electrode strained by up to 2%. The film is reconstructed at the face that the polarisation points towards, which can move a barrier by several tenths of an eV. It has doubts on carriers that may spill into the film in r²SCAN+rVV10 and a barrier that electrons in the film probably pin.", "r²SCAN+rVV10": 0.68, "PBEsol": 0.59, "LDA": 0.58, "RPBE": 0.61, "TASK": 0.8}], "agreement": {"margin": 0.05, "all methods": {"on_each_member's_sign": {"agree": 3, "disagree": 0}, "on_each_pair's_order": {"agree": 3, "disagree": 0}}, "PBEsol against r²SCAN+rVV10": {"on_each_member's_sign": {"agree": 3, "disagree": 0}, "on_each_pair's_order": {"agree": 3, "disagree": 0}, "mean_difference": -0.0967, "mean_absolute_difference_as_percent_of_the_mean_size": 10.3, "mean_absolute_difference_in_changes_between_members_as_percent_of_their_mean_size": 4.4}, "LDA against r²SCAN+rVV10": {"on_each_member's_sign": {"agree": 3, "disagree": 0}, "on_each_pair's_order": {"agree": 3, "disagree": 0}, "mean_difference": -0.12, "mean_absolute_difference_as_percent_of_the_mean_size": 12.8, "mean_absolute_difference_in_changes_between_members_as_percent_of_their_mean_size": 11.1}, "RPBE against r²SCAN+rVV10": {"on_each_member's_sign": {"agree": 3, "disagree": 0}, "on_each_pair's_order": {"agree": 3, "disagree": 0}, "mean_difference": -0.0633, "mean_absolute_difference_as_percent_of_the_mean_size": 6.7, "mean_absolute_difference_in_changes_between_members_as_percent_of_their_mean_size": 8.9}, "TASK against r²SCAN+rVV10": {"on_each_member's_sign": {"agree": 3, "disagree": 0}, "on_each_pair's_order": {"agree": 3, "disagree": 0}, "mean_difference": 0.203, "mean_absolute_difference_as_percent_of_the_mean_size": 21.6, "mean_absolute_difference_in_changes_between_members_as_percent_of_their_mean_size": 46.7}}}, {"quantity": "the electron barrier at the top electrode, with the polarisation pointing away from it, with HSE06's band edges, in eV", "methods_and_checks": ["Each is a shorted, periodic stack at 0 K, relaxed in r²SCAN+rVV10 in VASP from one domain, with interfaces that the learned potential PET-MAD proposed. The other methods are single points on that structure. The electrodes are strained onto the film, by amounts and in cells that can differ between members. An alloy is one ordered arrangement. A stack with an electrode of pure Fe, Co or Ni has collinear spin, and any other has no spin, even if it's magnetic. A barrier is the distance from the Fermi level to the film's band edge, extrapolated to its outermost cations along the straight line of the electrostatic potential at its middle's atoms, whose slope is the field. In a polar (001) fluorite that line is fitted with a tail from each face, which falls to 31% a plane, so its field is the one that the middle would have without the faces' distortions. The values with HSE06's edges are r²SCAN+rVV10's, moved by HSE06's shift of the edge in the film's bulk, so for one bulk their changes are r²SCAN+rVV10's own. These ideal interfaces miss our marks against measured ones, which are rough, oxidised and full of defects. Our 52 barriers with HSE06's edges are a mean of 0.6 eV (28%) off, counting three that we couldn't calculate as wholly wrong, and their changes between electrodes 0.47 eV (94%), with 71% of signs right. In GaN the Fermi level always came out too near the valence band, by up to 1.2 eV. In our own tests, HSE06 in the whole stack differed from its edges alone by a mean of 0.15 eV, and by up to 0.7 (25%). An electrode twice as thick moved two stacks' barriers by up to 0.07 eV (3%), and Quantum ESPRESSO matched VASP's PBEsol barriers to a mean of 0.01 eV (under 1%). Faces of nearly the same energy can have very different barriers, and the search can miss a lower one. Between HfO₂, Hf₀.₅Zr₀.₅O₂ and ZrO₂ on one electrode, beyond the usual shift between those films, 30% of the barriers differed by over 0.25 eV (14% of their mean), and the worst by 2.5 eV, which can reverse the change on switching. So such a difference may come from the face that was found, and not from the film or electrode."], "members": [{"member": "HfO₂", "note": "Its cell has 79 Å², with an electrode strained by up to 1%.", "HSE06's edges on r²SCAN+rVV10's line-up": 1.53}, {"member": "Hf₀.₅Zr₀.₅O₂", "note": "Its cell has 79 Å², with an electrode strained by up to 1%. The film is reconstructed at the face that the polarisation points towards, which can move a barrier by several tenths of an eV.", "HSE06's edges on r²SCAN+rVV10's line-up": 1.2}, {"member": "ZrO₂", "note": "Its cell has 80 Å², with an electrode strained by up to 2%. The film is reconstructed at the face that the polarisation points towards, which can move a barrier by several tenths of an eV. It has doubts on carriers that may spill into the film in r²SCAN+rVV10 and a barrier that electrons in the film probably pin.", "HSE06's edges on r²SCAN+rVV10's line-up": 1.22}]}, {"quantity": "the electron barrier at the top electrode, with the polarisation pointing away from it, in eV", "methods_and_checks": ["Each is a shorted, periodic stack at 0 K, relaxed in r²SCAN+rVV10 in VASP from one domain, with interfaces that the learned potential PET-MAD proposed. The other methods are single points on that structure. The electrodes are strained onto the film, by amounts and in cells that can differ between members. An alloy is one ordered arrangement. A stack with an electrode of pure Fe, Co or Ni has collinear spin, and any other has no spin, even if it's magnetic. A barrier is the distance from the Fermi level to the film's band edge, extrapolated to its outermost cations along the straight line of the electrostatic potential at its middle's atoms, whose slope is the field. In a polar (001) fluorite that line is fitted with a tail from each face, which falls to 31% a plane, so its field is the one that the middle would have without the faces' distortions. These ideal interfaces miss our marks against measured ones, which are rough, oxidised and full of defects. Our 52 barriers with HSE06's edges are a mean of 0.6 eV (28%) off, counting three that we couldn't calculate as wholly wrong, and their changes between electrodes 0.47 eV (94%), with 71% of signs right. In GaN the Fermi level always came out too near the valence band, by up to 1.2 eV. In our own tests, HSE06 in the whole stack differed from its edges alone by a mean of 0.15 eV, and by up to 0.7 (25%). An electrode twice as thick moved two stacks' barriers by up to 0.07 eV (3%), and Quantum ESPRESSO matched VASP's PBEsol barriers to a mean of 0.01 eV (under 1%). Faces of nearly the same energy can have very different barriers, and the search can miss a lower one. Between HfO₂, Hf₀.₅Zr₀.₅O₂ and ZrO₂ on one electrode, beyond the usual shift between those films, 30% of the barriers differed by over 0.25 eV (14% of their mean), and the worst by 2.5 eV, which can reverse the change on switching. So such a difference may come from the face that was found, and not from the film or electrode."], "members": [{"member": "HfO₂", "note": "Its cell has 79 Å², with an electrode strained by up to 1%.", "r²SCAN+rVV10": 1.1, "PBEsol": 0.94, "LDA": 0.89, "RPBE": 1.04, "TASK": 1.5}, {"member": "Hf₀.₅Zr₀.₅O₂", "note": "Its cell has 79 Å², with an electrode strained by up to 1%. The film is reconstructed at the face that the polarisation points towards, which can move a barrier by several tenths of an eV.", "r²SCAN+rVV10": 0.78, "PBEsol": 0.66, "LDA": 0.65, "RPBE": 0.69, "TASK": 0.97}, {"member": "ZrO₂", "note": "Its cell has 80 Å², with an electrode strained by up to 2%. The film is reconstructed at the face that the polarisation points towards, which can move a barrier by several tenths of an eV. It has doubts on carriers that may spill into the film in r²SCAN+rVV10 and a barrier that electrons in the film probably pin.", "r²SCAN+rVV10": 0.81, "PBEsol": 0.7, "LDA": 0.69, "RPBE": 0.72, "TASK": 0.96}], "agreement": {"margin": 0.05, "all methods": {"on_each_member's_sign": {"agree": 3, "disagree": 0}, "on_each_pair's_order": {"agree": 2, "disagree": 0, "too_close_to_tell": 1}}, "PBEsol against r²SCAN+rVV10": {"on_each_member's_sign": {"agree": 3, "disagree": 0}, "on_each_pair's_order": {"agree": 2, "disagree": 0, "too_close_to_tell": 1}, "mean_absolute_difference_as_percent_of_the_mean_size": 14.5, "mean_absolute_difference_in_changes_between_members_as_percent_of_their_mean_size": 15.6}, "LDA against r²SCAN+rVV10": {"on_each_member's_sign": {"agree": 3, "disagree": 0}, "on_each_pair's_order": {"agree": 2, "disagree": 0, "too_close_to_tell": 1}, "mean_difference": -0.153, "mean_absolute_difference_as_percent_of_the_mean_size": 17.1, "mean_absolute_difference_in_changes_between_members_as_percent_of_their_mean_size": 28.1}, "RPBE against r²SCAN+rVV10": {"on_each_member's_sign": {"agree": 3, "disagree": 0}, "on_each_pair's_order": {"agree": 2, "disagree": 0, "too_close_to_tell": 1}, "mean_difference": -0.08, "mean_absolute_difference_as_percent_of_the_mean_size": 8.9, "mean_absolute_difference_in_changes_between_members_as_percent_of_their_mean_size": 9.4}, "TASK against r²SCAN+rVV10": {"on_each_member's_sign": {"agree": 3, "disagree": 0}, "on_each_pair's_order": {"agree": 2, "disagree": 0, "too_close_to_tell": 1}, "mean_difference": 0.247, "mean_absolute_difference_as_percent_of_the_mean_size": 27.5, "mean_absolute_difference_in_changes_between_members_as_percent_of_their_mean_size": 78.1}}}, {"quantity": "the upward polarisation in the film's middle, as a share of the bulk's at the same strain, after relaxing from the upward state", "methods_and_checks": ["Each is a shorted, periodic stack at 0 K, relaxed in r²SCAN+rVV10 in VASP from one domain, with interfaces that the learned potential PET-MAD proposed. The other methods are single points on that structure. The electrodes are strained onto the film, by amounts and in cells that can differ between members. An alloy is one ordered arrangement. A stack with an electrode of pure Fe, Co or Ni has collinear spin, and any other has no spin, even if it's magnetic. The barriers' changes on switching also miss our mark. Eight are a mean of 0.7 eV (130%) from measured ones, which is worse than guessing no change. SrRuO₃'s screening length on BaTiO₃ is 2.1 and 3.4 times two measured ones. An electrode twice as thick moved two stacks' changes by 0.05 eV (14 and 10%). Faces of nearly the same energy can have very different barriers, and the search can miss a lower one. Between HfO₂, Hf₀.₅Zr₀.₅O₂ and ZrO₂ on one electrode, beyond the usual shift between those films, 30% of the barriers differed by over 0.25 eV (14% of their mean), and the worst by 2.5 eV, which can reverse the change on switching. So such a difference may come from the face that was found, and not from the film or electrode."], "members": [{"member": "HfO₂", "note": "Its cell has 79 Å², with an electrode strained by up to 1%.", "r²SCAN+rVV10": 0.99}, {"member": "Hf₀.₅Zr₀.₅O₂", "note": "Its cell has 79 Å², with an electrode strained by up to 1%. The film is reconstructed at the face that the polarisation points towards, which can move a barrier by several tenths of an eV.", "r²SCAN+rVV10": 1.01}, {"member": "ZrO₂", "note": "Its cell has 80 Å², with an electrode strained by up to 2%. The film is reconstructed at the face that the polarisation points towards, which can move a barrier by several tenths of an eV. It has doubts on carriers that may spill into the film in r²SCAN+rVV10 and a barrier that electrons in the film probably pin.", "r²SCAN+rVV10": 0.94}]}, {"quantity": "the downward polarisation in the film's middle, as a share of the bulk's at the same strain, after relaxing from the downward state", "methods_and_checks": ["Each is a shorted, periodic stack at 0 K, relaxed in r²SCAN+rVV10 in VASP from one domain, with interfaces that the learned potential PET-MAD proposed. The other methods are single points on that structure. The electrodes are strained onto the film, by amounts and in cells that can differ between members. An alloy is one ordered arrangement. A stack with an electrode of pure Fe, Co or Ni has collinear spin, and any other has no spin, even if it's magnetic. The barriers' changes on switching also miss our mark. Eight are a mean of 0.7 eV (130%) from measured ones, which is worse than guessing no change. SrRuO₃'s screening length on BaTiO₃ is 2.1 and 3.4 times two measured ones. An electrode twice as thick moved two stacks' changes by 0.05 eV (14 and 10%). Faces of nearly the same energy can have very different barriers, and the search can miss a lower one. Between HfO₂, Hf₀.₅Zr₀.₅O₂ and ZrO₂ on one electrode, beyond the usual shift between those films, 30% of the barriers differed by over 0.25 eV (14% of their mean), and the worst by 2.5 eV, which can reverse the change on switching. So such a difference may come from the face that was found, and not from the film or electrode."], "members": [{"member": "HfO₂", "note": "Its cell has 79 Å², with an electrode strained by up to 1%.", "r²SCAN+rVV10": 1.01}, {"member": "Hf₀.₅Zr₀.₅O₂", "note": "Its cell has 79 Å², with an electrode strained by up to 1%. The film is reconstructed at the face that the polarisation points towards, which can move a barrier by several tenths of an eV.", "r²SCAN+rVV10": 0.95}, {"member": "ZrO₂", "note": "Its cell has 80 Å², with an electrode strained by up to 2%. The film is reconstructed at the face that the polarisation points towards, which can move a barrier by several tenths of an eV. It has doubts on carriers that may spill into the film in r²SCAN+rVV10 and a barrier that electrons in the film probably pin.", "r²SCAN+rVV10": 0.87}]}, {"quantity": "the top electrode's electron barrier with the polarisation pointing away from it, less that with it pointing towards it, in eV", "methods_and_checks": ["Each is a shorted, periodic stack at 0 K, relaxed in r²SCAN+rVV10 in VASP from one domain, with interfaces that the learned potential PET-MAD proposed. The other methods are single points on that structure. The electrodes are strained onto the film, by amounts and in cells that can differ between members. An alloy is one ordered arrangement. A stack with an electrode of pure Fe, Co or Ni has collinear spin, and any other has no spin, even if it's magnetic. A barrier is the distance from the Fermi level to the film's band edge, extrapolated to its outermost cations along the straight line of the electrostatic potential at its middle's atoms, whose slope is the field. In a polar (001) fluorite that line is fitted with a tail from each face, which falls to 31% a plane, so its field is the one that the middle would have without the faces' distortions. A cubic electrode on a perovskite starts from one registry in both polarities, and otherwise each polarity has its own lowest interfaces. A change in their bonding can outweigh the imperfect screening, and reverse the sign. The barriers' changes on switching also miss our mark. Eight are a mean of 0.7 eV (130%) from measured ones, which is worse than guessing no change. SrRuO₃'s screening length on BaTiO₃ is 2.1 and 3.4 times two measured ones. An electrode twice as thick moved two stacks' changes by 0.05 eV (14 and 10%). Faces of nearly the same energy can have very different barriers, and the search can miss a lower one. Between HfO₂, Hf₀.₅Zr₀.₅O₂ and ZrO₂ on one electrode, beyond the usual shift between those films, 30% of the barriers differed by over 0.25 eV (14% of their mean), and the worst by 2.5 eV, which can reverse the change on switching. So such a difference may come from the face that was found, and not from the film or electrode."], "members": [{"member": "HfO₂", "note": "Its cell has 79 Å², with an electrode strained by up to 1%.", "r²SCAN+rVV10": -0.03, "PBEsol": -0.07, "LDA": -0.09, "RPBE": -0.05, "TASK": 0.04}, {"member": "Hf₀.₅Zr₀.₅O₂", "note": "Its cell has 79 Å², with an electrode strained by up to 1%. The film is reconstructed at the face that the polarisation points towards, which can move a barrier by several tenths of an eV.", "r²SCAN+rVV10": -0.24, "PBEsol": -0.25, "LDA": -0.25, "RPBE": -0.24, "TASK": -0.2}, {"member": "ZrO₂", "note": "Its cell has 80 Å², with an electrode strained by up to 2%. The film is reconstructed at the face that the polarisation points towards, which can move a barrier by several tenths of an eV. It has doubts on carriers that may spill into the film in r²SCAN+rVV10 and a barrier that electrons in the film probably pin."}]}, {"quantity": "the top electrode's effective screening length, in Å", "methods_and_checks": ["Each is a shorted, periodic stack at 0 K, relaxed in r²SCAN+rVV10 in VASP from one domain, with interfaces that the learned potential PET-MAD proposed. The other methods are single points on that structure. The electrodes are strained onto the film, by amounts and in cells that can differ between members. An alloy is one ordered arrangement. A stack with an electrode of pure Fe, Co or Ni has collinear spin, and any other has no spin, even if it's magnetic. A barrier is the distance from the Fermi level to the film's band edge, extrapolated to its outermost cations along the straight line of the electrostatic potential at its middle's atoms, whose slope is the field. In a polar (001) fluorite that line is fitted with a tail from each face, which falls to 31% a plane, so its field is the one that the middle would have without the faces' distortions. The effective screening length is ε₀ times the barrier's change on switching, over the displacement field's. A cubic electrode on a perovskite starts from one registry in both polarities, and otherwise each polarity has its own lowest interfaces. A change in their bonding can outweigh the imperfect screening, and reverse the sign. The barriers' changes on switching also miss our mark. Eight are a mean of 0.7 eV (130%) from measured ones, which is worse than guessing no change. SrRuO₃'s screening length on BaTiO₃ is 2.1 and 3.4 times two measured ones. An electrode twice as thick moved two stacks' changes by 0.05 eV (14 and 10%). Faces of nearly the same energy can have very different barriers, and the search can miss a lower one. Between HfO₂, Hf₀.₅Zr₀.₅O₂ and ZrO₂ on one electrode, beyond the usual shift between those films, 30% of the barriers differed by over 0.25 eV (14% of their mean), and the worst by 2.5 eV, which can reverse the change on switching. So such a difference may come from the face that was found, and not from the film or electrode."], "members": [{"member": "HfO₂", "note": "Its cell has 79 Å², with an electrode strained by up to 1%.", "r²SCAN+rVV10": -0.002}, {"member": "Hf₀.₅Zr₀.₅O₂", "note": "Its cell has 79 Å², with an electrode strained by up to 1%. The film is reconstructed at the face that the polarisation points towards, which can move a barrier by several tenths of an eV.", "r²SCAN+rVV10": -0.02}, {"member": "ZrO₂", "note": "Its cell has 80 Å², with an electrode strained by up to 2%. The film is reconstructed at the face that the polarisation points towards, which can move a barrier by several tenths of an eV. It has doubts on carriers that may spill into the film in r²SCAN+rVV10 and a barrier that electrons in the film probably pin."}]}, {"quantity": "the built-in voltage, as the top's electron barrier less the bottom's at no displacement field, in V", "methods_and_checks": ["Each is a shorted, periodic stack at 0 K, relaxed in r²SCAN+rVV10 in VASP from one domain, with interfaces that the learned potential PET-MAD proposed. The other methods are single points on that structure. The electrodes are strained onto the film, by amounts and in cells that can differ between members. An alloy is one ordered arrangement. A stack with an electrode of pure Fe, Co or Ni has collinear spin, and any other has no spin, even if it's magnetic. A barrier is the distance from the Fermi level to the film's band edge, extrapolated to its outermost cations along the straight line of the electrostatic potential at its middle's atoms, whose slope is the field. In a polar (001) fluorite that line is fitted with a tail from each face, which falls to 31% a plane, so its field is the one that the middle would have without the faces' distortions. The four built-in voltages that we checked against measurements were a mean of 1.3 V (about 190%) off, and two had the wrong sign. Faces of nearly the same energy can have very different barriers, and the search can miss a lower one. Between HfO₂, Hf₀.₅Zr₀.₅O₂ and ZrO₂ on one electrode, beyond the usual shift between those films, 30% of the barriers differed by over 0.25 eV (14% of their mean), and the worst by 2.5 eV, which can reverse the change on switching. So such a difference may come from the face that was found, and not from the film or electrode."], "members": [{"member": "HfO₂", "note": "Its cell has 79 Å², with an electrode strained by up to 1%.", "r²SCAN+rVV10": -0.06, "PBEsol": -0.02, "LDA": -0.02, "RPBE": -0.03, "TASK": -0.08}, {"member": "Hf₀.₅Zr₀.₅O₂", "note": "Its cell has 79 Å², with an electrode strained by up to 1%. The film is reconstructed at the face that the polarisation points towards, which can move a barrier by several tenths of an eV.", "r²SCAN+rVV10": 0.25, "PBEsol": 0.25, "LDA": 0.26, "RPBE": 0.25, "TASK": 0.26}, {"member": "ZrO₂", "note": "Its cell has 80 Å², with an electrode strained by up to 2%. The film is reconstructed at the face that the polarisation points towards, which can move a barrier by several tenths of an eV. It has doubts on carriers that may spill into the film in r²SCAN+rVV10 and a barrier that electrons in the film probably pin."}]}, {"quantity": "the energy polarised upwards less downwards, in J/m²", "methods_and_checks": ["Each is a shorted, periodic stack at 0 K, relaxed in r²SCAN+rVV10 in VASP from one domain, with interfaces that the learned potential PET-MAD proposed. The other methods are single points on that structure. The electrodes are strained onto the film, by amounts and in cells that can differ between members. An alloy is one ordered arrangement. A stack with an electrode of pure Fe, Co or Ni has collinear spin, and any other has no spin, even if it's magnetic. These energies have no measured values to be checked against. Faces of nearly the same energy can have very different barriers, and the search can miss a lower one. Between HfO₂, Hf₀.₅Zr₀.₅O₂ and ZrO₂ on one electrode, beyond the usual shift between those films, 30% of the barriers differed by over 0.25 eV (14% of their mean), and the worst by 2.5 eV, which can reverse the change on switching. So such a difference may come from the face that was found, and not from the film or electrode."], "members": [{"member": "HfO₂", "note": "Its cell has 79 Å², with an electrode strained by up to 1%.", "r²SCAN+rVV10": -0.31, "PBEsol": -0.34, "LDA": -0.37, "RPBE": -0.29}, {"member": "Hf₀.₅Zr₀.₅O₂", "note": "Its cell has 79 Å², with an electrode strained by up to 1%. The film is reconstructed at the face that the polarisation points towards, which can move a barrier by several tenths of an eV.", "PBEsol": -0.16}, {"member": "ZrO₂", "note": "Its cell has 80 Å², with an electrode strained by up to 2%. The film is reconstructed at the face that the polarisation points towards, which can move a barrier by several tenths of an eV. It has doubts on carriers that may spill into the film in r²SCAN+rVV10 and a barrier that electrons in the film probably pin.", "r²SCAN+rVV10": -0.28, "PBEsol": -0.28, "LDA": -0.27, "RPBE": -0.28}]}, {"quantity": "the energy of the change, with the film polarised upwards, in eV for each atom or OH added, removed or replaced, against the gases' molecules", "methods_and_checks": ["Each is a shorted, periodic stack at 0 K, relaxed in r²SCAN+rVV10 in VASP from one domain, with interfaces that the learned potential PET-MAD proposed. The other methods are single points on that structure. The electrodes are strained onto the film, by amounts and in cells that can differ between members. An alloy is one ordered arrangement. A stack with an electrode of pure Fe, Co or Ni has collinear spin, and any other has no spin, even if it's magnetic. These energies have no measured values to be checked against. Faces of nearly the same energy can have very different barriers, and the search can miss a lower one. Between HfO₂, Hf₀.₅Zr₀.₅O₂ and ZrO₂ on one electrode, beyond the usual shift between those films, 30% of the barriers differed by over 0.25 eV (14% of their mean), and the worst by 2.5 eV, which can reverse the change on switching. So such a difference may come from the face that was found, and not from the film or electrode."], "members": [{"member": "HfO₂", "note": "Its cell has 79 Å², with an electrode strained by up to 1%.", "r²SCAN+rVV10": -6.62, "PBEsol": -6.22, "LDA": -6.91, "RPBE": -5.32}, {"member": "Hf₀.₅Zr₀.₅O₂", "note": "Its cell has 79 Å², with an electrode strained by up to 1%. The film is reconstructed at the face that the polarisation points towards, which can move a barrier by several tenths of an eV.", "r²SCAN+rVV10": -6.31, "PBEsol": -5.84, "LDA": -6.43, "RPBE": -5.13}, {"member": "ZrO₂", "note": "Its cell has 80 Å², with an electrode strained by up to 2%. The film is reconstructed at the face that the polarisation points towards, which can move a barrier by several tenths of an eV. It has doubts on carriers that may spill into the film in r²SCAN+rVV10 and a barrier that electrons in the film probably pin.", "r²SCAN+rVV10": -6.42, "PBEsol": -6.01, "LDA": -6.63, "RPBE": -5.22}], "agreement": {"margin": 0.05, "all methods": {"on_each_member's_sign": {"agree": 3, "disagree": 0}, "on_each_pair's_order": {"agree": 3, "disagree": 0}}, "PBEsol against r²SCAN+rVV10": {"on_each_member's_sign": {"agree": 3, "disagree": 0}, "on_each_pair's_order": {"agree": 3, "disagree": 0}, "mean_difference": 0.427, "mean_absolute_difference_as_percent_of_the_mean_size": 6.6, "mean_absolute_difference_in_changes_between_members_as_percent_of_their_mean_size": 22.6}, "LDA against r²SCAN+rVV10": {"on_each_member's_sign": {"agree": 3, "disagree": 0}, "on_each_pair's_order": {"agree": 3, "disagree": 0}, "mean_difference": -0.207, "mean_absolute_difference_as_percent_of_the_mean_size": 3.2, "mean_absolute_difference_in_changes_between_members_as_percent_of_their_mean_size": 54.8}, "RPBE against r²SCAN+rVV10": {"on_each_member's_sign": {"agree": 3, "disagree": 0}, "on_each_pair's_order": {"agree": 3, "disagree": 0}, "mean_difference": 1.23, "mean_absolute_difference_as_percent_of_the_mean_size": 19.0, "mean_absolute_difference_in_changes_between_members_as_percent_of_their_mean_size": 38.7}}}, {"quantity": "the energy of the change, with the film polarised downwards, in eV for each atom or OH added, removed or replaced, against the gases' molecules", "methods_and_checks": ["Each is a shorted, periodic stack at 0 K, relaxed in r²SCAN+rVV10 in VASP from one domain, with interfaces that the learned potential PET-MAD proposed. The other methods are single points on that structure. The electrodes are strained onto the film, by amounts and in cells that can differ between members. An alloy is one ordered arrangement. A stack with an electrode of pure Fe, Co or Ni has collinear spin, and any other has no spin, even if it's magnetic. These energies have no measured values to be checked against. Faces of nearly the same energy can have very different barriers, and the search can miss a lower one. Between HfO₂, Hf₀.₅Zr₀.₅O₂ and ZrO₂ on one electrode, beyond the usual shift between those films, 30% of the barriers differed by over 0.25 eV (14% of their mean), and the worst by 2.5 eV, which can reverse the change on switching. So such a difference may come from the face that was found, and not from the film or electrode."], "members": [{"member": "HfO₂", "note": "Its cell has 79 Å², with an electrode strained by up to 1%.", "r²SCAN+rVV10": -6.12, "PBEsol": -5.67, "LDA": -6.31, "RPBE": -4.85}, {"member": "Hf₀.₅Zr₀.₅O₂", "note": "Its cell has 79 Å², with an electrode strained by up to 1%. The film is reconstructed at the face that the polarisation points towards, which can move a barrier by several tenths of an eV.", "r²SCAN+rVV10": -6.0, "PBEsol": -5.57, "LDA": -6.22, "RPBE": -4.78}, {"member": "ZrO₂", "note": "Its cell has 80 Å², with an electrode strained by up to 2%. The film is reconstructed at the face that the polarisation points towards, which can move a barrier by several tenths of an eV. It has doubts on carriers that may spill into the film in r²SCAN+rVV10 and a barrier that electrons in the film probably pin.", "r²SCAN+rVV10": -5.96, "PBEsol": -5.54, "LDA": -6.18, "RPBE": -4.76}], "agreement": {"margin": 0.05, "all methods": {"on_each_member's_sign": {"agree": 3, "disagree": 0}, "on_each_pair's_order": {"agree": 2, "disagree": 0, "too_close_to_tell": 1}}, "PBEsol against r²SCAN+rVV10": {"on_each_member's_sign": {"agree": 3, "disagree": 0}, "on_each_pair's_order": {"agree": 2, "disagree": 0, "too_close_to_tell": 1}, "mean_difference": 0.433, "mean_absolute_difference_as_percent_of_the_mean_size": 7.2, "mean_absolute_difference_in_changes_between_members_as_percent_of_their_mean_size": 18.8}, "LDA against r²SCAN+rVV10": {"on_each_member's_sign": {"agree": 3, "disagree": 0}, "on_each_pair's_order": {"agree": 2, "disagree": 0, "too_close_to_tell": 1}, "mean_absolute_difference_as_percent_of_the_mean_size": 3.5, "mean_absolute_difference_in_changes_between_members_as_percent_of_their_mean_size": 18.8}, "RPBE against r²SCAN+rVV10": {"on_each_member's_sign": {"agree": 3, "disagree": 0}, "on_each_pair's_order": {"agree": 2, "disagree": 0, "too_close_to_tell": 1}, "mean_difference": 1.23, "mean_absolute_difference_as_percent_of_the_mean_size": 20.4, "mean_absolute_difference_in_changes_between_members_as_percent_of_their_mean_size": 43.8}}}]}